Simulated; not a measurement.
{"formula": "Ca2Sn3O8", "space_group": "P6_3mc", "property": "Mössbauer parameters", "of": {"nucleus": "119Sn"}, "method": {"name": "r²SCAN", "program": "dft", "known_error": "In our tests its isomer shifts missed 27 measured ones by 0.12 mm/s on average, and its splittings were typically a quarter off, and too large for tin(II)."}, "notes": ["The parameters are for atoms at rest. Velocities are for the γ ray of 23.87 keV. The splitting has the sign of eQVzz, for the excited level's tabulated quadrupole moment Q of −132 mb (Stone, IAEA, INDC(NDS)-0833, 2021).", "The isomer shift is against CaSnO₃ or SnO₂, from the density at the nucleus by a straight line that is fitted to the measured shifts of 27 sites. How well it ranks similar crystals hasn't been tested.", "Spin–orbit coupling is left out, which can move the gradients at and beside Sn. In our tests it moved some heavy elements' by next to nothing, and Bi's in Bi₂Se₃ by over half.", "The remaining notes are on the crystal's structure and ground state.", "The gap in r²SCAN is typically 20 to 30% too narrow, by our tests."], "caution": "The crystal's structure or ground state is in some doubt; see the notes after the results.", "structure": {"cell": {"a": 6.391, "c": 10.432}, "sites": [["Ca", "2b", "1/3", "2/3", 0], ["Ca", "2b", "1/3", "2/3", 0.3845], ["Sn", "6c", 0.1643, 0.8357, 0.6693], ["O", "2a", 0, 0, 0.065], ["O", "2b", "1/3", "2/3", 0.7772], ["O", "6c", 0.161, 0.839, 0.2626], ["O", "6c", 0.4765, 0.5235, 0.5597]], "relaxed_in": "r²SCAN", "starting_structure": "a calculated one from the Alexandria database"}, "values": {"sites": {"Sn": {"isomer_shift_mm_per_s": 0.24, "quadrupole_splitting_mm_per_s": -1.12, "Vzz_1e21_V_per_m2": 13.4, "asymmetry": 0.07, "Vzz_axis": "at 79° to its shortest bond (to O)"}}}, "ground_state": {"method": "r²SCAN", "program": "dft", "energy_above_hull_meV_per_atom": 81, "magnetic_order": "none"}, "notes_on_the_results": {"notes": ["By Löwdin's projections, Sn's valence shell holds 0.84 s and 1.47 p electrons, of which the p orbital along the axis of Vzz holds 0.47 electrons, and the two across it 0.50 each on average. These counts move charge from anions to cations, so they compare only between sites with like neighbours, and to about 0.03 electron. In our tests an imbalance of under 0.2 electron followed the gradient poorly. In a few test crystals an s electron was worth about +3.6 mm/s of shift, and a p electron −0.4.", "The remaining notes are on the crystal's structure and ground state.", "Another structure of this formula, one from the Materials Project in space group C2/m, lies 65 meV per atom below the crystal."]}, "run_times": {"this_property": ["r²SCAN single point with electric field gradients (26 atoms, 144 k-points): 30 s on 4 vCPUs (AMD EPYC).", "r²SCAN single point (26 atoms, 144 k-points): 48 s on 4 vCPUs (AMD EPYC).", "Together these used 5.2 vCPU-minutes."]}}